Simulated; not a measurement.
{"formula": "VAu7", "space_group": "Fm-3m", "property": "Bader charges", "method": {"name": "r²SCAN, with Bader's analysis of the density", "program": "our DFT code", "known_error": "In our tests on over 100 crystals, our DFT code's and VASP's mean charges of an element differed by 0.01 e in the median, and by about 0.3 e at most, in perchlorates, where our DFT code's match a calculation with all the electrons."}, "notes": ["Sites are numbered by element in the order of the structure's list, and are given only where an element's atoms differ by 0.05 e or more.", "A Bader charge is not an oxidation state: in a salt it's usually smaller, and in an alloy it also counts how the atoms share the space.", "Our own script averages the atoms' charges, and gives any maximum of the density on a bond between two like atoms of a non-metal or metalloid to those atoms.", "Electrons between the atoms, as in an electride, count as an atom's unless the density has a maximum there.", "The values leave out spin–orbit coupling.", "The remaining notes are on the crystal's structure and ground state.", "r²SCAN can give a metal moments that are too large, or that the real one lacks, and can choose the wrong order."], "structure": {"cell": {"a": 8.22}, "sites": [["V", "4a", 0, 0, 0], ["Au", "4b", 0.5, 0.5, 0.5], ["Au", "24d", 0, 0.25, 0.25]], "relaxed_in": "r²SCAN", "starting_structure": "a calculated one from the Alexandria database"}, "values": {"mean_charges_e": {"V": 1.19, "Au": -0.17}, "charges_of_unlike_sites_e": {"Au1": 0.03, "Au2": -0.2}, "mean_basin_volumes_Å3": {"V": 11.3, "Au": 18.2}}, "ground_state": {"method": "r²SCAN", "program": "our DFT code", "energy_above_hull_meV_per_atom": 83, "magnetic_order": "ferromagnetic"}, "run_times": {"this_property": ["Our DFT code, r²SCAN single point with Bader charges (8 atoms, 9×9×9 k-mesh, spin-polarised): 64 s on 4 vCPUs (Intel Xeon)."]}}